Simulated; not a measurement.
{"formula": "GeSb2Te4", "space_group": "R3m", "property": "Raman spectrum", "method": {"name": "harmonic modes at Γ, from force constants by displacements in r²SCAN+rVV10, and Born charges and Raman tensors by perturbation theory in r²SCAN, with Placzek's formula for a powder's areas at 532 nm and 300 K, off resonance", "program": "The DFT code, with our own scripts for the modes, their symmetries and their areas", "known_error": "In our tests on 40 insulators, half of 110 measured Raman lines were met within 1.4%, and nine in ten within 7%."}, "notes": ["Strongest means of largest area. Widths aren't calculated, and a narrow line may stand taller.", "Only a few kinds of bond are examined in naming a mode's motion, so it may also stretch others.", "Polar modes are given at their transverse frequencies, with only the Raman area that is scattered within about 15 cm⁻¹ of those. Their longitudinal and oblique waves scatter at other frequencies, and are left out of the lines, the total and the shares.", "The values leave out spin–orbit coupling.", "The remaining notes are on the crystal's structure and ground state.", "Without spin–orbit coupling, a narrow gap in r²SCAN+rVV10 of a compound of Sb, Te, Hg or Tl can be too wide as well as too narrow.", "With spin–orbit coupling a gap in r²SCAN+rVV10 is usually too narrow, so it needn't be nearer the real one than the gap without."], "caution": "Some of these results are doubtful; see the notes after them.", "values": {"lines_allowed_by_symmetry": 12, "strongest_line_cm-1": null, "strongest_line_percent_of_area": null, "strongest_line_efficiency_1e-9_per_cm_per_sr": null, "total_efficiency_1e-9_per_cm_per_sr": null, "lines": [{"frequency_cm-1": 34, "symmetry": "E", "area_percent_of_strongest": null, "kinetic_energy_and_motion": "Te 50%, Ge 25%, Sb 25%"}, {"frequency_cm-1": 48, "symmetry": "E", "area_percent_of_strongest": null, "kinetic_energy_and_motion": "Sb 54%, Te 44%"}, {"frequency_cm-1": 50, "symmetry": "A1", "area_percent_of_strongest": null, "kinetic_energy_and_motion": "Te 64%, Ge 23%"}, {"frequency_cm-1": 68, "symmetry": "A1", "area_percent_of_strongest": null, "kinetic_energy_and_motion": "Te 66%, Sb 34%"}, {"frequency_cm-1": 83, "symmetry": "E", "area_percent_of_strongest": null, "kinetic_energy_and_motion": "Te 50%, Sb 43%; stretches Sb–Te"}, {"frequency_cm-1": 100, "symmetry": "E", "area_percent_of_strongest": null, "kinetic_energy_and_motion": "Te 94%"}, {"frequency_cm-1": 112, "symmetry": "E", "area_percent_of_strongest": null, "kinetic_energy_and_motion": "Te 58%, Sb 42%; stretches Sb–Te"}, {"frequency_cm-1": 114, "symmetry": "A1", "area_percent_of_strongest": null, "kinetic_energy_and_motion": "Te 98%; stretches Sb–Te"}, {"frequency_cm-1": 141, "symmetry": "E", "area_percent_of_strongest": null, "kinetic_energy_and_motion": "Ge 55%, Te 42%; stretches Ge–Te"}, {"frequency_cm-1": 157, "symmetry": "A1", "area_percent_of_strongest": null, "kinetic_energy_and_motion": "Sb 54%, Te 40%; stretches Sb–Te"}, {"frequency_cm-1": 174, "symmetry": "A1", "area_percent_of_strongest": null, "kinetic_energy_and_motion": "Sb 61%, Te 38%; stretches Sb–Te"}, {"frequency_cm-1": 183, "symmetry": "A1", "area_percent_of_strongest": null, "kinetic_energy_and_motion": "Ge 60%, Te 33%; stretches Ge–Te"}], "optical_modes_by_where_symmetry_allows_them": {"Raman and infrared": "6A1 + 6E"}, "mean_electronic_permittivity": null}, "structure": {"cell": {"a": 4.243, "c": 41.948}, "sites": [["Ge", "3a", 0, 0, 0], ["Sb", "3a", 0, 0, 0.1452], ["Sb", "3a", 0, 0, 0.5739], ["Te", "3a", 0, 0, 0.2821], ["Te", "3a", 0, 0, 0.4379], ["Te", "3a", 0, 0, 0.7], ["Te", "3a", 0, 0, 0.8603]], "relaxed_in": "r²SCAN+rVV10", "starting_structure": "a calculated one from the Materials Project"}, "ground_state": {"method": "r²SCAN+rVV10", "program": "dft", "energy_above_hull_meV_per_atom": 15, "magnetic_order": "none"}, "notes_on_the_results": {"notes": ["In r²SCAN+rVV10 the crystal has almost no gap, so any laser would be in resonance.", "In r²SCAN+rVV10 the least direct gap is only 0.26 eV, under our limit of 0.3 eV, below which the response to a field may not be converged.", "In r²SCAN+rVV10 the least direct gap is only 0.26 eV, under our limit of 0.7 eV, below which a response of third order depends strongly on the gap, and may not be converged. So the lines' areas, the permittivity and any longitudinal frequency are unsettled, and nothing that rests on them counts as a value.", "Its lines under 50 cm⁻¹ aren't counted among the strongest, in the shares or in the efficiencies. They lie close to the laser's own line, and their areas go nearly as the inverse square of an unsure frequency. As calculated, and in percent of the strongest line above 50 cm⁻¹, those areas are 5 at 34 and 3 at 48 cm⁻¹.", "By the unsettled areas, the line of largest area above 50 cm⁻¹, at 112 cm⁻¹ and of symmetry E, has an efficiency of 25054201 × 10⁻⁹ per cm and steradian, and 64% of the area of all the transverse lines above 50 cm⁻¹. Together, they have 39376317 × 10⁻⁹ per cm and steradian.", "For the three strongest lines above 50 cm⁻¹ by the unsettled areas, the sites with at least 15% of the kinetic energy are: Te2 (44%) and Sb1 (28%) in the E line at 112 cm⁻¹; Te4 (46%) and Te1 (40%) in the E line at 100 cm⁻¹; Ge (60%) and Te3 (30%) in the A1 line at 183 cm⁻¹. An element's sites are numbered in the structure's order.", "With a least direct gap of only 0.26 eV in r²SCAN+rVV10, the Raman strengths are rough, and in our test a gap of 1.2 eV gave ZnO the wrong strongest line. They grow fast as a gap narrows, so any error in the gap shows in them, and a laser of 2.33 eV that is near the real gap, or above it, gives other strengths, by resonance.", "A separate calculation of its harmonic spectrum, by frozen waves, found no imaginary mode at its own wavevectors.", "The remaining notes are on the crystal's structure and ground state.", "Another structure of this formula, one from Alexandria in space group R-3m, lies 7 meV per atom below the crystal."]}, "run_times": {"this_property": ["r²SCAN+rVV10 finite-difference Γ-point phonons with their ground state, 2 runs (7 atoms): 55 s (196 k-points) and 3.7 min (784 k-points) on 16 vCPUs (AMD EPYC).", "r²SCAN DFPT permittivity and Born charges with their ground state (7 atoms, 196 k-points, 1,323-point k-mesh for the density and further k-points of its own for the field's response): 4.5 min on 16 vCPUs (AMD EPYC).", "r²SCAN DFPT Raman tensors and χ⁽²⁾ with their ground state (7 atoms, 49 k-points, 2,646-point k-mesh for the density and further k-points of its own for the field's response): 28 min on 16 vCPUs (AMD EPYC).", "Together these used 9.9 vCPU-hours."]}}